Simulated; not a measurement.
{"material": "amorphous Ge₃₀Sb₁₃As₁₂Te₄₅", "nominal_atomic_percent": {"As": 12.0, "Ge": 30.0, "Sb": 13.0, "Te": 45.0}, "how_its_cells_were_made": "A learned potential (a NEP) cooled 6 melts of about 100 atoms (starting temperature 1200 K) at 0.7 to 2.1 K/ps, under 0.3 GPa, and another, PET-MAD, annealed them. VASP, in r²SCAN+rVV10 without spin, then relaxed each glass's atoms and volume at 0 K. The melts were cooled under a load, which was chosen to bring six trial glasses near their measured densities. So fast a quench leaves more disorder than a real glass has, and the composition may really crystallise or unmix.", "cell": "Number 6 of 6. One cell's values scatter about the glass's.", "atoms_in_the_cell": {"As": 12, "Ge": 31, "Sb": 14, "Te": 46}, "structure": {"method": "A learned potential's quench, last relaxed in r²SCAN+rVV10 by our DFT code.", "cubic_cell_side_angstrom": 14.963, "positions_angstrom": {"As": [[9.04, 11.2, 5.48], [0.05, 1.29, 10.53], [7.51, 7.66, 6.93], [3.3, 8.61, 1.79], [2.15, 5.86, 12.58], [1.5, 5.71, 14.93], [0.14, 4.88, 11.57], [2.49, 9.34, 5.33], [8.4, 14.47, 7.14], [2.35, 1.9, 13.48], [12.25, 6.06, 4.87], [8.61, 12.11, 1.5]], "Ge": [[11.95, 5.45, 11.47], [13.48, 8.13, 2.29], [8.72, 1.55, 3.41], [9.57, 9.18, 4.21], [5.14, 7.48, 7.62], [3.32, 9.31, 7.65], [0.98, 3.43, 9.7], [4.9, 0.52, 13.57], [9.98, 6.55, 8.66], [12.17, 0.34, 12.75], [3.74, 6.39, 0.82], [2.12, 13.68, 6.22], [7.28, 2.2, 1.31], [11.6, 8.37, 5.36], [9.78, 7.58, 13.99], [4.43, 8.26, 4.03], [10.22, 2.1, 9.13], [12.34, 11.31, 10.57], [7.48, 10.11, 7.04], [1.72, 10.84, 8.95], [1.85, 5.88, 6.89], [7.13, 1.67, 7.22], [5.49, 12.41, 11.27], [5.27, 10.66, 4.0], [1.0, 10.37, 11.38], [0.14, 2.61, 12.64], [9.95, 0.51, 5.46], [7.98, 14.03, 13.47], [7.45, 11.88, 3.73], [10.12, 0.08, 14.21], [3.49, 3.83, 12.53]], "Sb": [[9.93, 4.75, 5.51], [1.78, 3.3, 1.28], [11.2, 6.75, 2.42], [5.79, 6.76, 14.02], [6.97, 8.57, 11.28], [13.94, 8.24, 8.32], [3.0, 10.27, 13.66], [13.5, 12.95, 13.93], [0.47, 7.67, 5.5], [1.28, 11.88, 4.38], [2.65, 0.67, 11.04], [4.02, 0.19, 4.84], [13.71, 0.63, 4.67], [0.76, 6.76, 2.86]], "Te": [[6.8, 14.31, 4.42], [4.1, 4.4, 2.48], [7.94, 3.36, 9.07], [10.52, 13.99, 1.66], [12.45, 5.43, 8.82], [14.45, 11.06, 7.66], [7.1, 3.02, 4.99], [6.48, 14.62, 0.65], [5.19, 11.35, 6.62], [4.63, 1.02, 7.49], [4.36, 9.79, 11.14], [13.64, 8.9, 11.11], [14.73, 4.19, 3.14], [2.9, 13.16, 8.75], [11.01, 9.13, 7.82], [9.96, 14.52, 9.32], [0.62, 14.48, 2.98], [10.43, 3.62, 2.98], [5.72, 6.41, 9.92], [0.32, 11.19, 0.5], [11.98, 6.05, 14.7], [8.04, 6.1, 0.56], [5.31, 9.78, 0.51], [0.58, 3.65, 7.15], [4.37, 5.29, 6.46], [11.3, 11.49, 13.15], [9.98, 9.87, 1.75], [11.7, 13.58, 5.05], [7.3, 11.54, 13.12], [11.67, 2.67, 11.2], [3.63, 12.46, 2.94], [3.64, 3.31, 9.94], [9.27, 2.5, 14.57], [11.39, 2.44, 6.73], [6.7, 0.34, 11.59], [3.33, 13.12, 13.05], [8.0, 10.69, 9.54], [7.76, 7.24, 4.35], [13.85, 8.87, 14.79], [13.26, 2.15, 14.4], [5.92, 3.96, 13.33], [13.31, 10.01, 4.15], [1.76, 7.26, 9.12], [9.35, 6.3, 11.43], [14.64, 12.74, 11.3], [14.95, 14.91, 7.11]]}}, "density": {"method": "The volume that VASP's r²SCAN+rVV10 gave after the learned potential's quench.", "known_error": "It was about 4% under the measured density in 32 chalcogenide glasses and films.", "g_per_cm3": 5.32}, "thermal_conductivity": {"method": "Calculated by the harmonic theory of Allen and Feldman, in r²SCAN+rVV10 without spin, by our plane-wave PAW DFT code. That relaxed the cell's atoms again at its volume, to 0.003 eV/Å, and found its force constants by perturbation theory, at 300 eV and Γ. They were interpolated to 4×4×4 wavevectors, with the long-ranged forces of the Born charges. A mode's diffusivity sums its couplings to the others by the heat flux, and we gave that sum's delta function a Gaussian's standard deviation of 0.32 meV, which is four spacings of the lower half of the modes. The modes have Bose–Einstein statistics, and the structure is frozen at every temperature. Anharmonicity, the long free paths of sound waves, any electrons' heat and a film's interfaces are left out.", "known_error": "It usually reads low, and it failed its check on changes. For about 35 chalcogenide glasses and films at room temperature, it gave a median of about 0.75 of the measured value, and 0.6 to 1.15 for eight in ten. Most bulk selenides read about 0.7, as did Ge₂Sb₂Te₅, the best-measured film, while one laboratory's films and two Te-rich glasses mostly read high. It followed the changes among bulk Ge–Ga–Se glasses, but among like tellurides it did worse than assuming none. Other temperatures are unchecked, and many such glasses soften or crystallise below 600 K.", "at_300_k_w_per_m_k": 0.125, "along_x_y_and_z_at_300_k_w_per_m_k": [0.134, 0.12, 0.12], "by_temperature_w_per_m_k": {"100 K": 0.116, "150 K": 0.121, "200 K": 0.123, "250 K": 0.124, "300 K": 0.125, "400 K": 0.125, "500 K": 0.125, "600 K": 0.126}}, "dielectric_response": {"method": "Perturbation theory in r²SCAN+rVV10 by our DFT code, on one shifted k-point, with the ions' part from the harmonic modes at Γ. One soft mode can dominate that part in a cell.", "known_error": "These weren't checked against measurements, and defect levels in a quenched cell's gap can inflate them. In 99 chalcogenide cells the electronic constant was a median 6% above that of a method in VASP, and the static one 9%. In this cell, the program warned that the k-points may be too few for this response.", "electronic_dielectric_constant": 16.6, "static_dielectric_constant": 27.4, "mean_born_charges_e": {"As": -0.49, "Ge": 1.75, "Sb": 2.38, "Te": -1.78}}, "notes_on_the_results": {"remarks": ["1 of the 6 melts showed Bragg peaks at first, and ended amorphous only when cooled again, faster."]}, "run_times": ["r²SCAN+rVV10 relaxation, perturbation theory with a field and Allen–Feldman sums in our DFT code (103 atoms): 3,103 s on 16 vCPUs (AMD EPYC)."]}